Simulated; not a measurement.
{"formula": "Ag3PdBr2Cl6", "space_group": "C2/m", "property": "relaxed structure and formation energy", "method": {"name": "r²SCAN", "program": "dft", "known_error": "On oxides and halides in our tests, it missed measured formation enthalpies by 0.07 eV per atom and volumes by 1% on average. Its competing phases and elements may have used any of our builds. Put on one zero, their energies agreed within 0.13 meV per atom in nine of ten, but about one magnetic run in fifty ended in another state."}, "notes": ["A learned potential took the relaxation's first steps, and DFT finished it. No distortion of lower symmetry was looked for, except any that an order of spins or orbitals brings, so the crystal may be unstable against one.", "The hull is built from a list of measured and predicted phases of these elements, in the same method. Most of those were relaxed by a learned potential and then loosely by DFT, which in a few left the potential's cell as it was.", "In our tests the cohesive energies of 22 transition metals missed by 0.4 eV per atom on average, and a compound carries its elements' errors in proportion.", "The states at the Fermi level are averaged over about 0.1 eV.", "A label such as Ag1 counts that element's sites, in the structure's order.", "Our list of phases has no other structure of this formula, so none was compared.", "Without a U, r²SCAN can turn an insulating oxide or halide with moments into a metal.", "r²SCAN can give a metal moments that are too large, or that the real one lacks, and can choose the wrong order."], "caution": "Some of these results are doubtful; see the notes after them.", "structure": {"cell": {"a": 13.502, "b": 7.377, "c": 5.771, "beta": 91.4}, "sites": [["Ag", "2a", 0, 0, 0], ["Ag", "4f", 0.25, 0.25, 0.5], ["Pd", "2d", 0, 0.5, 0.5], ["Br", "4i", 0.178, 0, 0.1927], ["Cl", "4i", 0.3622, 0, 0.7364], ["Cl", "8j", 0.0757, 0.2691, 0.729]], "relaxed_in": "r²SCAN", "before_relaxation": {"source": "a calculated one from the Alexandria database", "space_group": "C2/m", "cell": {"a": 13.676, "b": 7.505, "c": 5.848, "beta": 92.53}, "sites": [["Ag", "2a", 0, 0, 0], ["Ag", "4f", 0.25, 0.25, 0.5], ["Pd", "2d", 0, 0.5, 0.5], ["Br", "4i", 0.1778, 0, 0.1995], ["Cl", "4i", 0.3623, 0, 0.7274], ["Cl", "8j", 0.0757, 0.2707, 0.7307]]}}, "values": {"formation_energy_eV_per_atom": -0.528, "energy_above_hull_meV_per_atom": 26, "cohesive_energy_eV_per_atom": 2.46, "band_gap_eV": 0.0, "states_at_fermi_level_per_eV_per_atom": 0.56, "unenhanced_sommerfeld_coefficient_mJ_per_K2_per_mol_of_atoms": 1.32, "density_g_per_cm3": 4.64, "volume_Å3_per_atom": 23.94, "magnetic_order": "ferromagnetic", "kind_of_order_is_decided_in_this_method": false, "net_moment_μB_per_formula_unit": 0.36, "dimensions_of_bonding": 3, "is_polar": false, "nearest_neighbours_Å": {"Pd–Cl": 2.33, "Ag–Br": 2.62}, "neighbours": {"Ag1": "2 Br at 2.62 Å and 4 Cl at 2.74 Å [AgBr₂Cl₄ octahedron, angles 84 to 96°]", "Ag2": "2 Br at 2.72 Å and 4 Cl at 2.73 Å [AgBr₂Cl₄ octahedron, angles 74 to 106°]", "Pd": "6 Cl (2 at 2.33 and 4 at 2.37 Å) [PdCl₆ octahedron]", "Br": "3 Ag (1 at 2.62 and 2 at 2.72 Å)", "Cl1": "1 Pd at 2.33 Å and 2 Ag at 2.73 Å", "Cl2": "1 Pd at 2.37 Å and 2 Ag at 2.73 and 2.74 Å"}, "shortest_distances_of_other_pairs_Å": {"Ag–Ag": 3.69, "Ag–Pd": 3.85}, "lowest_mixture_of_other_formulas": [{"formula": "Ag2PdCl6", "space_group": "Pnnm", "share_of_atoms": 0.583, "formation_energy_eV_per_atom": -0.628, "structure_is_from": "OQMD"}, {"formula": "Ag3Cl4", "space_group": "P-1", "share_of_atoms": 0.194, "formation_energy_eV_per_atom": -0.626, "structure_is_by_analogy": true}, {"formula": "Ag2PdBr6", "space_group": "Pnnm", "share_of_atoms": 0.167, "formation_energy_eV_per_atom": -0.396, "structure_is_from": "OQMD"}, {"formula": "Br2", "share_of_atoms": 0.056}], "energy_above_that_mixture_meV_per_atom": 26}, "notes_on_the_results": {"notes": ["Through its 2 Br and 4 Cl, Ag1 shares corners with 8 Ag (Ag–Br/Cl–Ag 125 to 126°) and 4 Pd. Through its 2 Br and 4 Cl, Ag2 shares edges with 2 Ag and 2 Pd, and corners with 4 Ag (Ag–Br/Cl–Ag 125 to 126°). Through its 6 Cl, Pd shares edges with 4 Ag, and corners with 4 Ag.", "The formation energy is relative to fcc Ag, fcc Pd (ferromagnetic in r²SCAN, unlike the real metal; the moments lower that metal by about 10 meV per Pd atom), solid Br₂ and Cl₂ molecules.", "The magnetic order is undecided, since the lowest states are too close to rank with confidence."]}, "run_times": {"relaxation_and_ground_state": ["The learned potential PET-MAD, first guess at the structure, which DFT may not use (12 atoms): 17 s on 4 vCPUs (AMD EPYC).", "r²SCAN single point, 2 runs (12 atoms): 14 s (90 k-points, light settings) and 19 s (30 k-points, spin-polarised) on 4 vCPUs (Intel Xeon).", "r²SCAN single point, 8 runs (12 atoms): from 6 s (90 k-points, spin-polarised, light settings) to 39 s (336 k-points, spin-polarised) on 16 vCPUs, summing to 2.0 min.", "r²SCAN relaxation (12 atoms, 144 k-points, 6 steps): 25 s on 16 vCPUs (Intel Xeon).", "r²SCAN single point with band energies, 3 runs (12 atoms, 336 k-points, spin-polarised): from 26 s (bands at 15 k-points) to 45 s (bands at 205 k-points) on 16 vCPUs (Intel Xeon), summing to 1.7 min.", "Together these used 69 vCPU-minutes."]}}